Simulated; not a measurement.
{"formula": "Cs2Cu3PuCl12", "space_group": "C2/m", "property": "magnetic ground state among collinear orders", "method": {"name": "r²SCAN+U+rVV10 (U = 3 eV on Cu)", "program": "dft", "known_error": "It can choose the wrong order, or give one to a crystal that really has none, and on three antiferromagnets of divalent Cu in our tests, r²SCAN with a U made the strongest coupling 1.3 to 1.9 times the measured one."}, "notes": ["The moments are spins alone, and a site's is that within a sphere whose radius is about 0.4 of its atom's shortest bond.", "A label such as Cu2 counts that element's sites, in the structure's order.", "The values with spin–orbit coupling rest on a further run, with no atom moved and the spins started along c. All the others leave it out. A small change in an actinide's spin doesn't show that the coupling matters little.", "A partly filled 5f shell has several states in r²SCAN, and a calculation can end in one that is up to 0.1 eV per atom above the lowest, with another gap and another ranking of the magnetic orders. An order of the 5f electrons can distort a crystal far more here than it really does: in our tests it strained a cubic one by 3.5%.", "The moments on plutonium are the spins alone, without the orbital moment, which opposes the spin and is usually as large or larger. The real moments on plutonium, and their order, may be quite different, or they may vanish.", "The fillings of the 5f orbitals in these states weren't compared, so some of the difference between them may not be a coupling of the spins.", "r²SCAN puts the filled 5f levels of plutonium too high and the empty ones too low, so the real gap may be much wider than r²SCAN's, as it was by 1.5 to 2 eV in our tests of three dioxides.", "With spin–orbit coupling a gap in r²SCAN+U+rVV10 is usually too narrow, so it needn't be nearer the real one than the gap without."], "caution": "Some of these results are doubtful; see the notes after them.", "structure": {"cell": {"a": 14.744, "b": 8.458, "c": 9.694, "beta": 120.25}, "sites": [["Cs", "4i", 0.3764, 0, 0.6844], ["Cu", "2a", 0, 0, 0], ["Cu", "4e", 0.25, 0.25, 0], ["Pu", "2c", 0, 0, 0.5], ["Cl", "4i", 0.0937, 0, 0.3322], ["Cl", "4i", 0.3173, 0, 0.0552], ["Cl", "8j", 0.1107, 0.2009, 0.0313], ["Cl", "8j", 0.1377, 0.2173, 0.6628]], "relaxed_in": "r²SCAN+U+rVV10 (U = 3 eV on Cu)", "starting_structure": "a calculated one from the Alexandria database"}, "values": {"magnetic_order": "ferrimagnetic", "kind_of_order_is_decided_in_this_method": true, "net_moment_μB_per_formula_unit": 5.0, "magnetisation_T": 0.11, "site_moments_μB": {"Cu2": 0.55, "Cu1": -0.5, "Pu": 3.86, "Cl2": 0.13}, "with_spin_orbit": {"sizes_of_spin_moments_μB": {"Cu": 0.53, "Pu": 3.68}, "net_spin_moment_μB_per_formula_unit": 4.86}, "without_it_on_the_same_k_points": {"sizes_of_spin_moments_μB": {"Cu": 0.53, "Pu": 3.87}, "net_spin_moment_μB_per_formula_unit": 5.0}, "list_of_orders": [{"order": "the ground state's order (spins opposed in 2/3 of the Cu–Cu pairs at 4.26 Å, 1/3 of the Cu–Pu pairs at 4.79 Å and 2/3 of the Cu–Cu pairs at 7.38 Å)", "energy_meV_per_magnetic_atom": -59}, {"order": "spins opposed in 2/3 of the Cu–Cu pairs at 4.26 Å, 1/3 of the Cu–Pu pairs at 4.79 Å and 1/3 of the Cu–Cu pairs at 7.38 Å", "energy_meV_per_magnetic_atom": -40}, {"order": "parallel spins", "energy_meV_per_magnetic_atom": 0}, {"order": "Cu opposed to Pu (spins opposed in none of the Cu–Cu pairs at 4.26 Å, all of the Cu–Pu pairs at 4.79 Å and none of the Cu–Cu pairs at 7.38 Å)", "energy_meV_per_magnetic_atom": 25}]}, "ground_state": {"method": "r²SCAN+U+rVV10", "program": "dft", "energy_above_hull_meV_per_atom": 85}, "notes_on_the_results": {"notes": ["By their coarse meshes of k-points, the list's energies can be several meV off.", "The crystal's relaxation began in space group R-3m with 18 atoms in the primitive cell, and didn't keep that symmetry.", "Spins are parallel out to 4.23 Å, and opposed in all of the Cu1–Cu2 pairs at 4.25 Å and in all of the Cu1–Pu pairs at 4.85 Å.", "This is the lowest state found from 11 collinear starts. The list's distances and energies, per Cu or Pu atom, are from rougher runs with fewer k-points, on the structure relaxed from parallel spins. With the two compared states relaxed and with the full k-points, this state lies 76 meV per Cu or Pu atom below parallel spins. The list leaves out further states, from +0.2 up. In the list, the states at 0 and +25 are metals.", "The electrons with a U may settle in several states, and this is the lowest that a search found in this cell."]}}